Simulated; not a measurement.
{"formula": "SrAg2SnSi", "space_group": "I4mm", "property": "orbital make-up of the electronic states", "method": {"name": "r²SCAN, with Löwdin's projections of the states", "program": "our DFT code", "known_error": "In our tests on 61 crystals, our DFT code and VASP agreed within 0.05 eV on a centre and 1 point on a share nine times in ten, but another choice of orbitals often changes a share by 10 to 60% of itself, and typically moves a centre by 0.1 eV, or by 0.3 for an early metal's d and 0.7 for a metal's p."}, "notes": ["Our DFT code projects the states on free atoms' orbitals, made orthogonal by Löwdin's method, and our own script averages over energy, so counts and shares are approximate.", "A shell's centre is the mean energy of the middle 80% of its filled states, over all its element's atoms, and its marks are the means around their 10% and 90% points. Its count includes its share of the bonds, so a formally empty shell has one too.", "Energies are from the Fermi level, and states are counted down to −12 eV, or −17 for Sn 5s, Sn 5p and Si 3p. A shell may have gaps between its marks, so its centre is a mean and needn't be a level. Weight in a distant band can pull a mark far out, and the centre too.", "Densities of states are of both spins, and are converged to about 5%, except beside narrow peaks and in dips. Those at the Fermi level are averaged over about 0.1 eV, so beside a steep edge they take in its tail.", "The rest of the states lies in shells that aren't named, such as most elements' outer s, or in no orbital, as between the atoms. Most metals' empty p shells aren't projected on, so their neighbours' counts and shares take in part of that weight.", "The empty d shell of Sr is projected on for the shares, and not for the counts.", "The d shell of Sr is wide enough to take in part of the neighbours' states, so its weight at the Fermi level can be too high.", "These states are calculated without spin–orbit coupling, which would split Sn 5p."], "structure": {"cell": {"a": 4.526, "c": 11.129}, "sites": [["Sr", "2a", 0, 0, 0], ["Ag", "4b", 0, 0.5, 0.2322], ["Sn", "2a", 0, 0, 0.3827], ["Si", "2a", 0, 0, 0.6165]], "relaxed_in": "r²SCAN", "starting_structure": "a calculated one from the Open Quantum Materials Database"}, "values": {"filled_shells": {"Ag 4d": {"electrons_per_atom": 9.8, "centre_eV": -5.11, "lower_mark_eV": -5.9, "upper_mark_eV": -4.1}, "Sn 5s": {"electrons_per_atom": 1.6, "centre_eV": -7.52, "lower_mark_eV": -9.4, "upper_mark_eV": -2.5}, "Sn 5p": {"electrons_per_atom": 3.4, "centre_eV": -2.48, "lower_mark_eV": -6.0, "upper_mark_eV": -0.5}, "Si 3p": {"electrons_per_atom": 3.5, "centre_eV": -2.68, "lower_mark_eV": -6.1, "upper_mark_eV": -0.6}}, "states_at_the_fermi_level_per_eV_per_atom": 0.3, "mean_states_per_eV_per_atom_in_ranges_from_the_fermi_level": {"−1.5 to 0 eV": 0.48, "−0.3 to 0 eV": 0.32, "0 to 0.3 eV": 0.29, "0 to 1.5 eV": 0.22}, "shares_at_the_fermi_level_percent": {"Sn 5p": 34, "Si 3p": 24, "Sr 4d": 18, "Ag 4d": 9, "Sn 5s": 3, "the rest": 13}, "states_at_the_fermi_level_per_eV_per_atom_of_its_element": {"Sr 4d": 0.27, "Ag 4d": 0.068, "Sn 5s": 0.039, "Sn 5p": 0.5, "Si 3p": 0.35}}, "ground_state": {"method": "r²SCAN", "program": "our DFT code", "energy_above_hull_meV_per_atom": 26, "magnetic_order": "none"}, "notes_on_the_results": {"notes": ["Within 1.5 eV of the Fermi level the density of states, per eV and atom and averaged over about 0.1 eV, is highest (0.60) at −0.95 eV. It stays above half of that from −2.63 to −0.03 eV, which reaches beyond those 1.5 eV. Within 1.5 eV of the Fermi level it is lowest (0.15) at +1.45 eV."]}, "run_times": {"this_property": ["Our DFT code, r²SCAN single point with density of states, 2 runs (5 atoms, 9×9×9 k-mesh, 16×16×16 k-mesh for the density of states): 55 to 72 s each on 4 vCPUs (AMD EPYC).", "Of these, the runs added for the analysis of the shells (methods run: r²SCAN) used 4.8 vCPU-minutes.", "Of these, the runs added for the analysis of the Fermi level (methods run: r²SCAN) used 3.7 vCPU-minutes.", "A calculation may also rest on runs that weren't added for it."]}}